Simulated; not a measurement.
{"formula": "Ca3RhZn", "space_group": "Pmmn", "property": "optical response and colour of a metal", "method": {"name": "r²SCAN", "program": "our DFT code", "known_error": "In our tests on 21 metals, its reflectance near 633 nm missed the measured one by 4 percentage points in the median, but by 19 to 28 in copper, TiN and AuAl₂, and in an earlier test by 38 in VN."}, "notes": ["The spectrum is that of independent particles, without local fields or spin–orbit coupling. The free electrons' damping isn't calculated, but taken as 0.1 eV. The transitions between bands are smeared by 0.1 eV, and their lifetimes, which would smooth peaks and dips, are left out.", "A reflectance is a flat surface's at normal incidence, and the colour is that of its mirror reflection in daylight. They and ε are means over polarisations. The film is free-standing and has that mean ε, and the sunlight is AM1.5G. The sphere is far smaller than the wavelength, and a value for a range is a mean over photon energy.", "The lowest plasmon is taken as the first energy at which ε₁ rises through zero with an ε₂ under 2, or under 5 if that zero is sharp. The strongest peak of energy loss can lie far higher. Over 8 eV ε₁ often grazes zero, so the plasmon can be many eV wide, and another zero could have counted. Its energy hasn't been tested against measurement."], "structure": {"origin_choice": 2, "cell": {"a": 4.34, "b": 9.223, "c": 6.618}, "sites": [["Ca", "2a", 0.25, 0.25, 0.2382], ["Ca", "4e", 0.25, 0.0543, 0.7788], ["Rh", "2b", 0.25, 0.75, 0.0545], ["Zn", "2b", 0.25, 0.75, 0.4264]], "relaxed_in": "r²SCAN", "starting_structure": "a calculated one from the Alexandria database"}, "values": {"unscreened_plasma_energy_of_free_electrons_eV": 3.83, "least_unscreened_plasma_energy_over_polarisations_eV": 2.82, "polarisation_of_plasmon_and_onset": "along c", "lowest_plasmon_eV": 9.65, "interband_onset_eV": null, "reflectance_percent": {"450 nm": 52, "550 nm": 53, "633 nm": 55, "650 nm": 56}, "permittivity_at_633_nm": {"ε1": -4.8, "ε2": 11}, "interband_ε2": {"0.5 eV": 44, "0.75 eV": 32, "1 eV": 26, "1.25 eV": 22, "1.5 eV": 15, "2 eV": 11, "3 eV": 7.2, "5 eV": 2.9}, "plasmonic_quality_−ε1/ε2_at_633_nm": 0.44, "colour_CIELAB": {"L*": 78, "a*": 1, "b*": 1, "C*": 1}, "sunlight_absorbed_by_an_opaque_piece_percent": 39, "daylight_through_a_10_nm_film_percent": 38, "width_of_hyperbolic_range_eV": 0.0, "absorption_of_a_small_sphere_in_water_um2_per_um3": {"400 to 700 nm": 28, "700 to 1350 nm": 7.2}, "mean_interband_ε2_from_800_to_2500_nm": 27}, "ground_state": {"method": "r²SCAN", "program": "our DFT code", "energy_above_hull_meV_per_atom": 36, "magnetic_order": "none"}, "repeats": [{"of": "a metal's optical spectrum", "report": ["Where the record gives no value, any figure that this repeat has for it isn't a value either.", "Optical spectrum by independent particles, in VASP with r²SCAN, on the structure that r²SCAN relaxed in our DFT code, without local fields or spin–orbit coupling. It takes from our DFT code what the highest bands add to ε₁. The free electrons' damping isn't calculated, but taken as 0.1 eV. VASP smears the transitions by 0.25 eV, against 0.1 in our DFT code, so more of the lowest ones' absorption can show at 0.5 eV.", "The free electrons' plasma energy is 3.87 eV (3.7 along a, 2.6 along b and 4.9 along c). The plasmon is given for light polarised along c, where the crystal conducts best. With the other transitions, the lowest plasmon lies at 9.70 eV, where that polarisation's ε₁ rises through zero and ε₂, with the free electrons' part, is 0.62. By axis, the lowest plasmons are: none under 8 eV (a zero at 5.75 eV is too damped) along a, 7.84 eV (a zero at 0.50 eV is too damped) along b and none under 8 eV along c.", "The transitions between bands give a mean ε₂ of 47 at 0.5 eV, 27 at 1 eV, 10 at 2 eV, 7.3 at 3 eV and 2.9 at 5 eV. For light polarised along c, their ε₂ is already over 1 at 0.3 eV, the lowest energy that is looked at, so no onset is given. A clear window, in which it stays under 1 just above the plasmon, is looked for only where the plasmon lies under 5 eV.", "At 633 nm (1.96 eV) the mean ε is −4.8 + 11i, so that −ε₁/ε₂ is 0.45, and a flat surface reflects 56%, as a mean over polarisations. By axis, ε is −0.33 + 11i along a, −4.5 + 12i along b and −9.6 + 8.9i along c. By axis it reflects 45% along a, 55% along b and 68% along c, a contrast of 24 points by the unrounded values.", "It reflects 52% at 450 nm, 53% at 550 nm and 57% at 650 nm. In daylight that is a lightness L* of 78, with a* = 1 (red is positive and green negative) and b* = 1 (yellow is positive and blue negative), for a chroma of 2.", "An opaque piece absorbs 40% of sunlight (AM1.5G), and a free film 10 nm thick, with its ε averaged over directions, would pass 39% of daylight.", "A sphere of it in water, far smaller than the wavelength, has a cross-section for absorption, in μm² for each μm³, of 28 from 400 to 700 nm and 7.1 from 700 to 1350 nm, as means over photon energy. Between 0.5 and 5 eV its most prominent peak is at 4.20 eV, where it is 114 and ε is −2.6 + 2.7i for the polarisation that absorbs most. The sphere's plasmon needs ε₁ near −3.5 and a small ε₂.", "From 800 to 2500 nm the transitions between bands give a mean ε₂ of 28. Within that range their ε₂ is 47 at 0.5 eV, 34 at 0.75 eV, 27 at 1 eV, 21 at 1.25 eV and 16 at 1.5 eV.", "From 0.50 eV to 1.03 eV, ε₁ is negative for one polarisation and positive for another, and that is the widest of several such stretches. But to count as hyperbolic it has to be larger in size than ε₂ in both, and no such range is 0.05 eV wide. Within that stretch it comes nearest at 0.67 eV, where ε is −24 + 38i along a, 5.2 + 38i along b and −53 + 52i along c.", "These values are from the mean of the spectra on several k-meshes, whose plasma energies are 3.9, 3.9 and 3.9 eV."]}], "notes_on_the_results": {"notes": ["The free electrons' plasma energy is 3.83 eV (3.8 along a, 2.8 along b and 4.7 along c). The plasmon is given for light polarised along c, where the crystal conducts best. With the transitions between bands, the lowest plasmon lies at 9.65 eV, where that polarisation's ε₁ rises through zero and ε₂, with the free electrons' part, is 0.63. By axis, the lowest plasmons are: none under 8 eV (a zero at 5.73 eV is too damped) along a, 7.82 eV (a zero at 0.56 eV is too damped) along b and none under 8 eV along c.", "For light polarised along c, the ε₂ of the transitions between bands is already over 1 at 0.3 eV, the lowest energy that is looked at, so no onset is given. A clear window, in which it stays under 1 just above the plasmon, is looked for only where the plasmon lies under 5 eV.", "At 633 nm, by axis, ε is −0.60 + 11i along a, −5.4 + 12i along b and −8.3 + 9.8i along c. Depending on the polarisation, it reflects 45% along a, 56% along b and 64% along c, a contrast of 19 points.", "Between 0.5 and 5 eV, a small sphere of it in water absorbs with its most prominent peak at 4.20 eV, where its cross-section for each volume is 122 μm² per μm³ and ε is −2.6 + 2.6i for the polarisation that absorbs most. The sphere's plasmon needs ε₁ near −3.5 and a small ε₂.", "From 5.73 eV to 6.00 eV, ε₁ is negative for one polarisation and positive for another, and that is the widest of several such stretches. But to count as hyperbolic it has to be larger in size than ε₂ in both, and no such range is 0.05 eV wide. Within that stretch it comes nearest at 5.88 eV, where ε is 0.15 + 3.3i along a, −0.37 + 2.4i along b and −0.92 + 2.4i along c."]}, "run_times": {"this_property": ["Our DFT code, r²SCAN single point with independent-particle optics (10 atoms, 240 k-points, 120-point k-mesh for the optics, 175 bands, k·p interpolation between the k-points): 3.9 min on 4 vCPUs (Intel Xeon)."]}}